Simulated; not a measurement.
{"formula": "UPd5Al2", "space_group": "I4/mmm", "property": "magnetic ground state among collinear orders", "method": {"name": "r²SCAN", "program": "dft", "known_error": "On compounds of Ce, Yb and the actinides in our tests, it told rightly whether a magnet has a net moment or is an antiferromagnet in 29 of 41, and gave moments to 30 of 43 that have no magnetic order."}, "notes": ["The moments are spins alone, and a site's is that within a sphere whose radius is about 0.4 of its atom's shortest bond.", "The values with spin–orbit coupling rest on a further run, with no atom moved and the spins started along c. All the others leave it out.", "The polarisation is averaged over about 0.1 eV.", "A partly filled 5f shell has several states in r²SCAN, and a calculation can end in one that is up to 0.1 eV per atom above the lowest, with another gap and another ranking of the magnetic orders. In our tests, r²SCAN's volumes for metals with moments on uranium ran from 4% too small to 7% too large.", "The moments on uranium are the spins alone, without the orbital moment, which opposes the spin and is usually as large or larger. The real moments on uranium, and their order, may be quite different, and in many such metals they vanish.", "DFT can miss strong correlation in the 5f bands of uranium, so the real states at the Fermi level may be quite different.", "r²SCAN can give a metal moments that are too large, or that the real one lacks, and can choose the wrong order."], "caution": "Some of these results are doubtful; see the notes after them.", "structure": {"cell": {"a": 4.159, "c": 14.902}, "sites": [["U", "2a", 0, 0, 0], ["Pd", "2b", 0, 0, 0.5], ["Pd", "8g", 0, 0.5, 0.1457], ["Al", "4e", 0, 0, 0.2537]], "relaxed_in": "r²SCAN", "starting_structure": "a calculated one from the Materials Project"}, "values": {"magnetic_order": "ferromagnetic", "kind_of_order_is_decided_in_this_method": false, "net_moment_μB_per_formula_unit": 2.56, "magnetisation_T": 0.23, "site_moments_μB": {"U": 2.31}, "spin_polarisation_at_fermi_level_percent": 66, "with_spin_orbit": {"sizes_of_spin_moments_μB": {"U": 2.02}, "net_spin_moment_μB_per_formula_unit": 2.22}, "without_it_on_the_same_k_points": {"sizes_of_spin_moments_μB": {"U": 2.29}, "net_spin_moment_μB_per_formula_unit": 2.57}, "list_of_orders": [{"order": "spins opposed in none of the U–U pairs at 4.16 Å and half at 8.01 Å", "energy_meV_per_magnetic_atom": -0.3}, {"order": "spins opposed in none of the U–U pairs at 4.16 Å and all at 8.01 Å", "energy_meV_per_magnetic_atom": -0.1}, {"order": "parallel spins", "energy_meV_per_magnetic_atom": 0}, {"order": "spins opposed in 1/4 of the U–U pairs at 4.16 Å and 3/4 at 8.01 Å", "energy_meV_per_magnetic_atom": 13.3}, {"order": "spins opposed in all of the U–U pairs at 4.16 Å and half at 8.01 Å", "energy_meV_per_magnetic_atom": 27}]}, "measured": ["Measurements find no magnetic order (quoted by Griveau et al., arXiv:1201.5664, 2012)."], "ground_state": {"method": "r²SCAN", "program": "dft", "energy_above_hull_meV_per_atom": 2}, "notes_on_the_results": {"notes": ["By their coarse meshes of k-points, the list's energies can be several meV off.", "The magnetic order is undecided, since the lowest states are too close to rank with confidence. One of them has opposed spins and no net moment, and the values are for another.", "This is the lowest state found from seven collinear starts. The list's distances and energies, per U, are from rougher runs with fewer k-points, on the structure relaxed from parallel spins. With the full k-points, and relaxed only where that promised a gain, the best other state lies 0.1 meV per U higher. The list leaves out further states, from +19.6 up."]}}